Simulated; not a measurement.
{"formula": "Ba2GaGeAs", "space_group": "Pmmn", "property": "band gap", "method": {"name": "HSE06, without phonons or spin–orbit coupling, but for the values that name the coupling", "program": "dft", "known_error": "In our tests on 27 semiconductors to which it gave under 1 eV, HSE06 missed the measured gap by 0.2 eV on average."}, "notes": ["HSE06's band edges were sought on its k-mesh, at points where the ground state's bands lie at or near their edges, and where its own levels pointed to a narrower gap. So a place that symmetry doesn't fix is usually taken from those bands, and is only rough.", "The change that spin–orbit coupling makes to the gap is from HSE06 made self-consistent with it.", "Coordinates of k are in the reciprocal axes of the conventional cell."], "caution": "The crystal's structure or ground state is in some doubt; see the notes after the results.", "structure": {"origin_choice": 2, "cell": {"a": 4.398, "b": 8.691, "c": 8.17}, "sites": [["Ba", "4e", 0.25, 0.0155, 0.2243], ["Ga", "2a", 0.25, 0.25, 0.5903], ["Ge", "2b", 0.25, 0.75, 0.5649], ["As", "2a", 0.25, 0.25, 0.8901]], "relaxed_in": "r²SCAN+rVV10", "starting_structure": "a calculated one from the Alexandria database"}, "values": {"band_gap_eV": 0.12, "gap_type": "indirect", "valence_top_at": "Γ", "conduction_bottom_at": "zone-boundary point k = (0.5, 0.5, 0.5)", "least_direct_gap_eV": 0.54, "least_direct_gap_at": "near k = (0.39, 0.33, 0.5)", "band_gap_with_spin_orbit_eV": 0.11, "least_direct_gap_with_spin_orbit_eV": 0.52}, "ground_state": {"method": "r²SCAN+rVV10", "program": "dft", "energy_above_hull_meV_per_atom": 44, "band_gap_eV": 0.0, "magnetic_order": "none"}, "notes_on_the_results": {"notes": ["The remaining notes are on the crystal's structure and ground state.", "The ground state's bands, in r²SCAN+rVV10, touch or overlap only slightly, and that functional can close a real gap."]}, "run_times": {"this_property": ["HSE06 single point with band energies, 9 runs (10 atoms): from 14 s (12 k-points, bands at 8 k-points) to 30 s (45 k-points, bands at 18 k-points) on 16 vCPUs (AMD EPYC), summing to 3.6 min.", "r²SCAN+SOC single point with band energies (10 atoms, 54 k-points, with a search for the band edges over many further k-points): 14 s on 16 vCPUs (AMD EPYC).", "HSE06+SOC single point with band energies, 3 runs (10 atoms, 45 k-points): from 2.0 min (bands at 2 k-points) to 3.0 min (bands at 17 k-points) on 32 vCPUs (AMD EPYC), summing to 7.8 min.", "r²SCAN single point, 2 runs (10 atoms): 10 s (32 k-points) and 22 s (300 k-points) on 4 vCPUs (AMD EPYC).", "r²SCAN single point with band energies, 2 runs (10 atoms, 160 k-points): 13 s (bands at 157 k-points) and 18 s (bands at 437 k-points) on 16 vCPUs (AMD EPYC).", "r²SCAN single point with band energies, 2 runs (10 atoms, 160 k-points): 15 s (bands at 7 k-points) and 20 s (bands at 18 k-points) on 4 vCPUs (AMD EPYC).", "Together these used 5.4 vCPU-hours."]}}